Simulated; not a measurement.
{"formula": "Cd4SeS3", "space_group": "Pmn2_1", "property": "electric field gradients and quadrupole couplings", "method": {"name": "r²SCAN+rVV10", "program": "dft", "known_error": "In our tests on 74 crystals, 83 quadrupole couplings of various elements lay typically 10% from the measured ones, and within 25% four times in five, though small ones can be far off."}, "notes": ["The gradients are for atoms at rest. Vzz is the tensor's principal value of largest size. A coupling is the size of eQVzz/h, for the isotope's tabulated quadrupole moment Q (Stone, IAEA, INDC(NDS)-0833, 2021). A site's number counts its element's sites in the structure's order.", "The remaining notes are on the crystal's structure and ground state.", "The gap in r²SCAN+rVV10 is typically 20 to 30% too narrow, by our tests."], "caution": "Some of these results are doubtful; see the notes after them.", "structure": {"cell": {"a": 8.371, "b": 7.25, "c": 6.812}, "sites": [["Cd", "2a", 0, 0.163, 0], ["Cd", "2a", 0, 0.8217, 0.4838], ["Cd", "4b", 0.2439, 0.6624, 0.9828], ["Se", "2a", 0, 0.1649, 0.6116], ["S", "2a", 0, 0.8295, 0.1113], ["S", "4b", 0.2491, 0.3342, 0.1104]], "relaxed_in": "r²SCAN+rVV10", "starting_structure": "a calculated one from the Alexandria database"}, "values": {"sites": {"Cd1": {"Vzz_1e21_V_per_m2": 1.98, "asymmetry": 0.34}, "Cd2": {"Vzz_1e21_V_per_m2": 1.38, "asymmetry": 0.5}, "Cd3": {"Vzz_1e21_V_per_m2": 1.26, "asymmetry": 0.26}, "Se": {"Vzz_1e21_V_per_m2": 0.49, "asymmetry": 0.76}, "S1": {"Vzz_1e21_V_per_m2": -0.63, "asymmetry": 0.92, "Vzz_axis": "along a", "isotope": "33S", "quadrupole_coupling_size_MHz": 1.06, "highest_NQR_line_MHz": 0.6}, "S2": {"Vzz_1e21_V_per_m2": 0.43, "asymmetry": 0.92, "Vzz_axis": "at 42° to its shortest bond (to Cd)", "isotope": "33S", "quadrupole_coupling_size_MHz": 0.714, "highest_NQR_line_MHz": 0.404}}}, "ground_state": {"method": "r²SCAN+rVV10", "program": "dft", "energy_above_hull_meV_per_atom": 2, "magnetic_order": "none"}, "notes_on_the_results": {"notes": ["By Löwdin's projections, S1's p orbital along the axis of Vzz holds 1.76 electrons, and the two across it 1.75 each on average; S2's p orbital along the axis of Vzz holds 1.75 electrons, and the two across it 1.75 each on average. These counts move charge from anions to cations, so they compare only between sites with like neighbours, and to about 0.03 electron. In our tests an imbalance of under 0.2 electron followed the gradient poorly.", "Where the asymmetry is near 1, Vzz's sign and axis say little."]}, "run_times": {"this_property": ["r²SCAN+rVV10 single point with electric field gradients (16 atoms, 96 k-points): 15 s on 16 vCPUs (AMD EPYC).", "r²SCAN+rVV10 single point (16 atoms, 96 k-points): 20 s on 16 vCPUs (AMD EPYC).", "Together these used 9.3 vCPU-minutes."]}}